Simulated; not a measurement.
{"material": "amorphous Dy₀.₇Ga₀.₃O₀.₉₁N₀.₃₉ on GaN", "family": "amorphous insulators on GaN and silicon carbide", "design": {"channel": "GaN", "host": "Dy", "guest": "Ga", "share": 0.3, "nitrogen": 0.3}, "what": "one periodic stack of amorphous Dy₀.₇Ga₀.₃O₀.₉₁N₀.₃₉ and GaN(0001), with two interfaces", "formula": "Dy35Ga135H18N142O51", "method": "Quenched from the melt with the learned potential PET-MAD, and partly relaxed in r²SCAN (our DFT code) with the channel's inner planes held. The barriers use this stack's line-up, HSE06 edges for the channel, and dielectric-dependent PBE0 edges for the vibrating glass. The channel is two mirrored halves, whose backs are capped with hydrogen and face each other across a gap.", "check_against_measurements": {"summary": "Barriers for holes were compared with 18 photoemission values from three groups, mostly of simple oxides on GaN. A change of insulator within one group's values was 0.63 eV off, against 1.03 eV for predicting no change, but among the metal oxides alone it was hardly better than predicting no change. Barriers for electrons failed the same check (1.6 eV off, no better than no change), and oxynitrides, the interface's own dipole and the other properties are unchecked.", "properties": {"barrier for holes": {"bar": "missed, with an error in a change of 0.63 eV, where 0.5 was allowed and predicting no change gives 1.03", "least_change_taken_as_resolved": "0.65 eV"}}, "failed": {"barrier for electrons": "an error in a change of 1.63 eV, against a bar of 0.50 and 1.60 for predicting no change"}}, "known_limit": "Against 12 measured cases on GaN and SiC, ten of this method's conduction edges were within about 0.8 eV, as often high as low. MgO's was about 3 eV too low, and that of an oxide of Al and Ti 1.5 eV too high. So a change in the barrier for electrons between insulators was no better than predicting none. Where our DFT code holds a lanthanide's 4f shell in the core, it uses pslibrary's PAW files with an added f projector. That projector was set by agreement with VASP, so a repeat in VASP isn't wholly independent.", "caveats": ["The learned potential treated Dy as Y. DFT has Dy with its 4f shell in the core, so the edges leave out any 4f levels.", "By our own rule, a cell is partly crystallised if its cations' strongest Bragg peak is over half a perfect crystal's. Glassy ones have 0.15 to 0.4 of it, and some lie between.", "The hybrid's gaps of these glasses can miss those of real films by about 2 eV either way. Silica's is 9.9 eV against a measured 8.9 (Afanas'ev and Stesmans, 2000), and MgO's barriers on GaN are 2.3 eV for holes and 0.1 for electrons, against a measured 1.2 and 2.8 (Supardan and colleagues, 2019)."], "quench_ps": 13.8, "partly_crystallised": false, "strongest_bragg_peak_of_the_cations": 0.332, "barriers_ev": {"electrons": 1.059, "holes": -0.349}, "r2scan_gap_at_one_k_point_ev": 1.348, "largest_force_left_ev_angstrom": 0.082, "structure_from_learned_potential": {"lattice_angstrom": [[9.567, 5.524, 0.0], [-9.567, 5.524, 0.0], [0.0, 0.0, 47.528]], "sites_fractional": [["Ga", 0.9805, 0.5032, 0.5887], ["Ga", 0.1654, 0.8379, 0.5917], ["Ga", 0.9979, 0.0093, 0.5935], ["Ga", 0.1622, 0.3444, 0.5922], ["Ga", 0.3302, 0.6701, 0.5923], ["Ga", 0.3304, 0.1654, 0.5891], ["Ga", 0.4911, 0.497, 0.5914], ["Ga", 0.6765, 0.8283, 0.5929], ["Ga", 0.5004, 0.0001, 0.5948], ["Ga", 0.6619, 0.3338, 0.5803], ["Ga", 0.8459, 0.6612, 0.5877], ["Ga", 0.8321, 0.1725, 0.5877], ["N", 0.1613, 0.6676, 0.5782], ["N", 0.3356, 0.9985, 0.5778], ["N", 0.1645, 0.1734, 0.5782], ["N", 0.3313, 0.5056, 0.5773], ["N", 0.5055, 0.8344, 0.5803], ["N", 0.4942, 0.3336, 0.576], ["N", 0.668, 0.6582, 0.5778], ["N", 0.832, 0.0027, 0.5777], ["N", 0.6593, 0.1638, 0.5768], ["N", 0.8245, 0.4939, 0.5701], ["N", 0.0014, 0.843, 0.5779], ["N", 0.9966, 0.342, 0.576], ["Ga", 0.1666, 0.667, 0.5363], ["Ga", 0.3341, 0.9991, 0.5363], ["Ga", 0.1653, 0.1674, 0.5365], ["Ga", 0.3326, 0.5007, 0.5362], ["Ga", 0.5011, 0.8334, 0.5374], ["Ga", 0.4972, 0.334, 0.5343], ["Ga", 0.6664, 0.6652, 0.5363], ["Ga", 0.8335, 0.999, 0.5362], ["Ga", 0.6652, 0.1635, 0.5347], ["Ga", 0.8344, 0.5008, 0.5313], ["Ga", 0.0012, 0.8359, 0.5361], ["Ga", 0.0007, 0.3352, 0.5354], ["N", 0.0, 0.5, 0.5222], ["N", 0.1667, 0.8333, 0.5222], ["N", 0.0, 0.0, 0.5222], ["N", 0.1667, 0.3333, 0.5222], ["N", 0.3333, 0.6667, 0.5222], ["N", 0.3333, 0.1667, 0.5222], ["N", 0.5, 0.5, 0.5222], ["N", 0.6667, 0.8333, 0.5222], ["N", 0.5, 0.0, 0.5222], ["N", 0.6667, 0.3333, 0.5222], ["N", 0.8333, 0.6667, 0.5222], ["N", 0.8333, 0.1667, 0.5222], ["Ga", 0.0, 0.5, 0.481], ["Ga", 0.1667, 0.8333, 0.481], ["Ga", 0.0, 0.0, 0.481], ["Ga", 0.1667, 0.3333, 0.481], ["Ga", 0.3333, 0.6667, 0.481], ["Ga", 0.3333, 0.1667, 0.481], ["Ga", 0.5, 0.5, 0.481], ["Ga", 0.6667, 0.8333, 0.481], ["Ga", 0.5, 0.0, 0.481], ["Ga", 0.6667, 0.3333, 0.481], ["Ga", 0.8333, 0.6667, 0.481], ["Ga", 0.8333, 0.1667, 0.481], ["N", 0.1667, 0.6667, 0.4676], ["N", 0.3333, 1.0, 0.4676], ["N", 0.1667, 0.1667, 0.4676], ["N", 0.3333, 0.5, 0.4676], ["N", 0.5, 0.8333, 0.4676], ["N", 0.5, 0.3333, 0.4676], ["N", 0.6667, 0.6667, 0.4676], ["N", 0.8333, 1.0, 0.4676], ["N", 0.6667, 0.1667, 0.4676], ["N", 0.8333, 0.5, 0.4676], ["N", 0.0, 0.8333, 0.4676], ["N", 1.0, 0.3333, 0.4676], ["Ga", 0.1667, 0.6667, 0.4264], ["Ga", 0.3333, 1.0, 0.4264], ["Ga", 0.1667, 0.1667, 0.4264], ["Ga", 0.3333, 0.5, 0.4264], ["Ga", 0.5, 0.8333, 0.4264], ["Ga", 0.5, 0.3333, 0.4264], ["Ga", 0.6667, 0.6667, 0.4264], ["Ga", 0.8333, 1.0, 0.4264], ["Ga", 0.6667, 0.1667, 0.4264], ["Ga", 0.8333, 0.5, 0.4264], ["Ga", 0.0, 0.8333, 0.4264], ["Ga", 1.0, 0.3333, 0.4264], ["N", 0.0, 0.5, 0.4129], ["N", 0.1667, 0.8333, 0.4129], ["N", 0.0, 0.0, 0.4129], ["N", 0.1667, 0.3333, 0.4129], ["N", 0.3333, 0.6667, 0.4129], ["N", 0.3333, 0.1667, 0.4129], ["N", 0.5, 0.5, 0.4129], ["N", 0.6667, 0.8333, 0.4129], ["N", 0.5, 0.0, 0.4129], ["N", 0.6667, 0.3333, 0.4129], ["N", 0.8333, 0.6667, 0.4129], ["N", 0.8333, 0.1667, 0.4129], ["Ga", 0.0, 0.5, 0.3718], ["Ga", 0.1667, 0.8333, 0.3718], ["Ga", 0.0, 0.0, 0.3718], ["Ga", 0.1667, 0.3333, 0.3718], ["Ga", 0.3333, 0.6667, 0.3718], ["Ga", 0.3333, 0.1667, 0.3718], ["Ga", 0.5, 0.5, 0.3718], ["Ga", 0.6667, 0.8333, 0.3718], ["Ga", 0.5, 0.0, 0.3718], ["Ga", 0.6667, 0.3333, 0.3718], ["Ga", 0.8333, 0.6667, 0.3718], ["Ga", 0.8333, 0.1667, 0.3718], ["N", 0.1667, 0.6667, 0.3583], ["N", 0.3333, 1.0, 0.3583], ["N", 0.1667, 0.1667, 0.3583], ["N", 0.3333, 0.5, 0.3583], ["N", 0.5, 0.8333, 0.3583], ["N", 0.5, 0.3333, 0.3583], ["N", 0.6667, 0.6667, 0.3583], ["N", 0.8333, 1.0, 0.3583], ["N", 0.6667, 0.1667, 0.3583], ["N", 0.8333, 0.5, 0.3583], ["N", 0.0, 0.8333, 0.3583], ["N", 1.0, 0.3333, 0.3583], ["H", 0.3333, 1.0, 0.3368], ["H", 0.1667, 0.1667, 0.3368], ["H", 0.3333, 0.5, 0.3368], ["H", 0.5, 0.8333, 0.3368], ["H", 0.6667, 0.6667, 0.3368], ["H", 0.6667, 0.1667, 0.3368], ["H", 0.8333, 0.5, 0.3368], ["H", 0.0, 0.8333, 0.3368], ["H", 1.0, 0.3333, 0.3368], ["Ga", 0.9974, 0.4967, 0.0087], ["Ga", 0.1712, 0.8404, 0.001], ["Ga", 0.9995, 0.9971, 0.998], ["Ga", 0.1667, 0.3297, 0.9987], ["Ga", 0.3319, 0.6632, 0.999], ["Ga", 0.3345, 0.1675, 0.0023], ["Ga", 0.503, 0.4966, 0.9995], ["Ga", 0.6672, 0.8304, 0.9965], ["Ga", 0.5054, 0.0045, 0.9986], ["Ga", 0.6646, 0.3277, 0.9986], ["Ga", 0.8446, 0.672, 0.9996], ["Ga", 0.8337, 0.1633, 0.0029], ["N", 0.1665, 0.6673, 0.0129], ["N", 0.3393, 0.0013, 0.014], ["N", 0.1634, 0.1647, 0.0135], ["N", 0.3338, 0.4971, 0.0122], ["N", 0.4999, 0.8315, 0.0115], ["N", 0.5022, 0.3329, 0.0143], ["N", 0.67, 0.6661, 0.0121], ["N", 0.8322, 0.9936, 0.0131], ["N", 0.6687, 0.1669, 0.0143], ["N", 0.8309, 0.4973, 0.0143], ["N", 0.005, 0.8377, 0.0143], ["N", 0.0041, 0.3329, 0.0146], ["Ga", 0.1689, 0.6689, 0.0554], ["Ga", 0.3351, 0.0006, 0.0548], ["Ga", 0.1655, 0.1658, 0.0544], ["Ga", 0.3337, 0.4992, 0.054], ["Ga", 0.5012, 0.8338, 0.0534], ["Ga", 0.5006, 0.3338, 0.0548], ["Ga", 0.6669, 0.6672, 0.0537], ["Ga", 0.833, 0.9974, 0.0542], ["Ga", 0.6661, 0.1668, 0.0548], ["Ga", 0.8302, 0.4995, 0.0555], ["Ga", 0.0003, 0.8345, 0.0548], ["Ga", 0.001, 0.3314, 0.056], ["N", 0.0, 0.5, 0.0681], ["N", 0.1667, 0.8333, 0.0681], ["N", 0.0, 0.0, 0.0681], ["N", 0.1667, 0.3333, 0.0681], ["N", 0.3333, 0.6667, 0.0681], ["N", 0.3333, 0.1667, 0.0681], ["N", 0.5, 0.5, 0.0681], ["N", 0.6667, 0.8333, 0.0681], ["N", 0.5, 0.0, 0.0681], ["N", 0.6667, 0.3333, 0.0681], ["N", 0.8333, 0.6667, 0.0681], ["N", 0.8333, 0.1667, 0.0681], ["Ga", 0.0, 0.5, 0.1093], ["Ga", 0.1667, 0.8333, 0.1093], ["Ga", 0.0, 0.0, 0.1093], ["Ga", 0.1667, 0.3333, 0.1093], ["Ga", 0.3333, 0.6667, 0.1093], ["Ga", 0.3333, 0.1667, 0.1093], ["Ga", 0.5, 0.5, 0.1093], ["Ga", 0.6667, 0.8333, 0.1093], ["Ga", 0.5, 0.0, 0.1093], ["Ga", 0.6667, 0.3333, 0.1093], ["Ga", 0.8333, 0.6667, 0.1093], ["Ga", 0.8333, 0.1667, 0.1093], ["N", 0.1667, 0.6667, 0.1228], ["N", 0.3333, 1.0, 0.1228], ["N", 0.1667, 0.1667, 0.1228], ["N", 0.3333, 0.5, 0.1228], ["N", 0.5, 0.8333, 0.1228], ["N", 0.5, 0.3333, 0.1228], ["N", 0.6667, 0.6667, 0.1228], ["N", 0.8333, 1.0, 0.1228], ["N", 0.6667, 0.1667, 0.1228], ["N", 0.8333, 0.5, 0.1228], ["N", 0.0, 0.8333, 0.1228], ["N", 1.0, 0.3333, 0.1228], ["Ga", 0.1667, 0.6667, 0.1639], ["Ga", 0.3333, 1.0, 0.1639], ["Ga", 0.1667, 0.1667, 0.1639], ["Ga", 0.3333, 0.5, 0.1639], ["Ga", 0.5, 0.8333, 0.1639], ["Ga", 0.5, 0.3333, 0.1639], ["Ga", 0.6667, 0.6667, 0.1639], ["Ga", 0.8333, 1.0, 0.1639], ["Ga", 0.6667, 0.1667, 0.1639], ["Ga", 0.8333, 0.5, 0.1639], ["Ga", 0.0, 0.8333, 0.1639], ["Ga", 1.0, 0.3333, 0.1639], ["N", 0.0, 0.5, 0.1774], ["N", 0.1667, 0.8333, 0.1774], ["N", 0.0, 0.0, 0.1774], ["N", 0.1667, 0.3333, 0.1774], ["N", 0.3333, 0.6667, 0.1774], ["N", 0.3333, 0.1667, 0.1774], ["N", 0.5, 0.5, 0.1774], ["N", 0.6667, 0.8333, 0.1774], ["N", 0.5, 0.0, 0.1774], ["N", 0.6667, 0.3333, 0.1774], ["N", 0.8333, 0.6667, 0.1774], ["N", 0.8333, 0.1667, 0.1774], ["Ga", 0.0, 0.5, 0.2186], ["Ga", 0.1667, 0.8333, 0.2186], ["Ga", 0.0, 0.0, 0.2186], ["Ga", 0.1667, 0.3333, 0.2186], ["Ga", 0.3333, 0.6667, 0.2186], ["Ga", 0.3333, 0.1667, 0.2186], ["Ga", 0.5, 0.5, 0.2186], ["Ga", 0.6667, 0.8333, 0.2186], ["Ga", 0.5, 0.0, 0.2186], ["Ga", 0.6667, 0.3333, 0.2186], ["Ga", 0.8333, 0.6667, 0.2186], ["Ga", 0.8333, 0.1667, 0.2186], ["N", 0.1667, 0.6667, 0.232], ["N", 0.3333, 1.0, 0.232], ["N", 0.1667, 0.1667, 0.232], ["N", 0.3333, 0.5, 0.232], ["N", 0.5, 0.8333, 0.232], ["N", 0.5, 0.3333, 0.232], ["N", 0.6667, 0.6667, 0.232], ["N", 0.8333, 1.0, 0.232], ["N", 0.6667, 0.1667, 0.232], ["N", 0.8333, 0.5, 0.232], ["N", 0.0, 0.8333, 0.232], ["N", 1.0, 0.3333, 0.232], ["H", 0.3333, 1.0, 0.2535], ["H", 0.1667, 0.1667, 0.2535], ["H", 0.3333, 0.5, 0.2535], ["H", 0.5, 0.8333, 0.2535], ["H", 0.6667, 0.6667, 0.2535], ["H", 0.6667, 0.1667, 0.2535], ["H", 0.8333, 0.5, 0.2535], ["H", 0.0, 0.8333, 0.2535], ["H", 1.0, 0.3333, 0.2535], ["N", 0.8096, 0.5376, 0.7511], ["Ga", 0.4656, 0.3023, 0.8206], ["Dy", 0.7768, 0.0309, 0.872], ["Dy", 0.826, 0.1607, 0.7241], ["O", 0.6616, 0.8235, 0.957], ["O", 0.1663, 0.84, 0.6308], ["O", 0.8417, 0.8957, 0.8142], ["O", 0.5333, 0.0248, 0.9599], ["Ga", 0.4538, 0.3188, 0.6496], ["Dy", 0.0646, 0.6616, 0.9377], ["O", 0.6401, 0.3685, 0.6593], ["O", 0.2754, 0.9625, 0.802], ["O", 0.0953, 0.1415, 0.7899], ["O", 0.3834, 0.2349, 0.7427], ["Ga", 0.9973, 0.2165, 0.6448], ["Dy", 0.8983, 0.7828, 0.8504], ["N", 0.6586, 0.3297, 0.959], ["O", 0.4917, 0.6769, 0.848], ["Ga", 0.0123, 0.3516, 0.9017], ["O", 0.022, 0.9474, 0.691], ["Dy", 0.4646, 0.2635, 0.9301], ["N", 0.957, 0.2041, 0.8386], ["Dy", 0.1641, 0.7075, 0.8051], ["O", 0.6404, 0.0848, 0.8403], ["O", 0.6269, 0.2673, 0.8991], ["O", 0.7477, 0.6846, 0.6833], ["Ga", 0.9624, 0.5134, 0.7582], ["O", 0.9819, 0.3767, 0.7374], ["O", 0.9987, 0.7375, 0.898], ["O", 0.0077, 0.0512, 0.6336], ["O", 0.6681, 0.2033, 0.7035], ["O", 0.5533, 0.4915, 0.7206], ["O", 0.084, 0.0112, 0.8483], ["Dy", 0.6956, 0.1921, 0.6571], ["O", 0.2608, 0.7632, 0.9116], ["Ga", 0.0775, 0.3974, 0.8471], ["O", 0.3909, 0.9953, 0.7507], ["Dy", 0.8728, 0.7345, 0.7772], ["Dy", 0.4433, 0.1205, 0.7122], ["O", 0.9809, 0.7199, 0.814], ["Dy", 0.5006, 0.0839, 0.8715], ["O", 0.5279, 0.0156, 0.6342], ["Dy", 0.2247, 0.0725, 0.7696], ["O", 0.7405, 0.8033, 0.6277], ["Ga", 0.969, 0.9896, 0.7279], ["O", 0.1785, 0.8562, 0.962], ["Dy", 0.5632, 0.6993, 0.7107], ["N", 0.2763, 0.867, 0.8573], ["Dy", 0.8024, 0.2873, 0.8161], ["N", 0.3313, 0.532, 0.6865], ["N", 0.0383, 0.8991, 0.7502], ["O", 0.3097, 0.6484, 0.9602], ["Dy", 0.5126, 0.0497, 0.7917], ["O", 0.2161, 0.5624, 0.8284], ["O", 0.7375, 0.1202, 0.7765], ["Dy", 0.7189, 0.1869, 0.9342], ["Dy", 0.1057, 0.3286, 0.7716], ["Dy", 0.1029, 0.806, 0.7148], ["N", 0.0046, 0.5977, 0.6912], ["Dy", 0.3185, 0.6755, 0.8712], ["O", 0.3523, 0.1646, 0.6272], ["Dy", 0.8199, 0.8068, 0.9311], ["O", 0.1516, 0.3209, 0.9587], ["O", 0.2787, 0.474, 0.7479], ["N", 0.1809, 0.4352, 0.8832], ["O", 0.7295, 0.5713, 0.8558], ["N", 0.8702, 0.6696, 0.9605], ["Dy", 0.4736, 0.8362, 0.9355], ["Dy", 0.8048, 0.477, 0.886], ["Dy", 0.0751, 0.6249, 0.647], ["N", 0.9192, 0.1605, 0.9087], ["O", 0.8814, 0.1524, 0.6769], ["Dy", 0.3353, 0.4873, 0.9349], ["O", 0.3957, 0.7598, 0.7182], ["Ga", 0.9899, 0.1554, 0.9454], ["O", 0.35, 0.2248, 0.6814], ["O", 0.0738, 0.1891, 0.7315], ["N", 0.3944, 0.3929, 0.7998], ["Dy", 0.825, 0.9171, 0.6685], ["O", 0.4553, 0.6675, 0.907], ["N", 0.2521, 0.0534, 0.9081], ["O", 0.3168, 0.671, 0.6323], ["O", 0.7766, 0.8349, 0.8837], ["O", 0.3211, 0.1628, 0.964], ["N", 0.4749, 0.4833, 0.632], ["Ga", 0.3213, 0.5037, 0.648], ["Ga", 0.7028, 0.5116, 0.9509], ["Dy", 0.4157, 0.836, 0.6669], ["N", 0.7744, 0.9309, 0.7315], ["Dy", 0.7005, 0.9026, 0.7775], ["O", 0.6012, 0.9993, 0.9012], ["Dy", 0.1808, 0.5537, 0.7161], ["O", 0.9172, 0.4174, 0.856], ["N", 0.6002, 0.2842, 0.7996], ["Dy", 0.4369, 0.6082, 0.8052], ["Ga", 0.9938, 0.0756, 0.8214], ["O", 0.9338, 0.4411, 0.9207], ["N", 0.146, 0.3783, 0.6312], ["Ga", 0.1945, 0.8711, 0.8924], ["O", 0.3969, 0.3776, 0.9027], ["Dy", 0.7637, 0.5074, 0.7047], ["Dy", 0.5736, 0.5972, 0.8799], ["Ga", 0.3547, 0.8056, 0.7528], ["Dy", 0.7112, 0.5984, 0.6421], ["N", 0.2964, 0.9336, 0.6876], ["Dy", 0.5644, 0.4301, 0.7661], ["N", 0.4623, 0.8171, 0.7851], ["O", 0.8421, 0.2064, 0.6257], ["Ga", 0.1762, 0.0115, 0.9456], ["O", 0.6977, 0.5686, 0.9142], ["N", 0.8938, 0.58, 0.6207], ["O", 0.992, 0.4433, 0.7923], ["N", 0.0022, 0.9971, 0.9565], ["N", 0.379, 0.1864, 0.8513], ["O", 0.856, 0.1756, 0.9651], ["Dy", 0.314, 0.3492, 0.7141], ["O", 0.6111, 0.8598, 0.6777], ["Dy", 0.2235, 0.2111, 0.8783], ["Dy", 0.1934, 0.016, 0.658], ["Ga", 0.2475, 0.002, 0.8383], ["O", 0.6407, 0.6678, 0.7781], ["O", 0.5069, 0.4813, 0.9598], ["N", 0.1506, 0.6857, 0.7546]]}, "structure_after_r2scan": {"lattice_angstrom": [[9.567, 5.524, 0.0], [-9.567, 5.524, 0.0], [0.0, 0.0, 47.528]], "sites_fractional": [["Ga", 0.9823, 0.503, 0.5895], ["Ga", 0.1674, 0.8374, 0.5921], ["Ga", 0.0001, 0.008, 0.5938], ["Ga", 0.1641, 0.3438, 0.5925], ["Ga", 0.3325, 0.6697, 0.5924], ["Ga", 0.3317, 0.1644, 0.5893], ["Ga", 0.4936, 0.4962, 0.5917], ["Ga", 0.679, 0.8267, 0.5933], ["Ga", 0.5017, 0.9979, 0.5952], ["Ga", 0.6647, 0.3342, 0.5818], ["Ga", 0.8476, 0.6609, 0.5883], ["Ga", 0.8336, 0.1711, 0.5883], ["N", 0.1635, 0.6675, 0.5782], ["N", 0.3373, 0.9979, 0.5778], ["N", 0.1661, 0.1726, 0.5782], ["N", 0.3334, 0.5048, 0.5774], ["N", 0.5077, 0.8333, 0.5801], ["N", 0.4962, 0.3326, 0.5761], ["N", 0.6699, 0.6577, 0.5777], ["N", 0.8337, 0.0015, 0.5778], ["N", 0.6613, 0.1635, 0.5771], ["N", 0.8261, 0.4938, 0.5705], ["N", 0.0032, 0.8422, 0.578], ["N", 0.9979, 0.341, 0.5763], ["Ga", 0.1668, 0.667, 0.5366], ["Ga", 0.3343, 0.9988, 0.5366], ["Ga", 0.1654, 0.1674, 0.5368], ["Ga", 0.3328, 0.5007, 0.5364], ["Ga", 0.5016, 0.8333, 0.5377], ["Ga", 0.4978, 0.3339, 0.5348], ["Ga", 0.6668, 0.665, 0.5365], ["Ga", 0.8336, 0.9989, 0.5365], ["Ga", 0.6653, 0.1638, 0.5352], ["Ga", 0.8342, 0.5006, 0.5317], ["Ga", 0.0015, 0.836, 0.5364], ["Ga", 0.0008, 0.3353, 0.5358], ["N", 0.0, 0.5, 0.5222], ["N", 0.1667, 0.8333, 0.5222], ["N", 0.0, 0.0, 0.5222], ["N", 0.1667, 0.3333, 0.5222], ["N", 0.3333, 0.6667, 0.5222], ["N", 0.3333, 0.1667, 0.5222], ["N", 0.5, 0.5, 0.5222], ["N", 0.6667, 0.8333, 0.5222], ["N", 0.5, 0.0, 0.5222], ["N", 0.6667, 0.3333, 0.5222], ["N", 0.8333, 0.6667, 0.5222], ["N", 0.8333, 0.1667, 0.5222], ["Ga", 0.0, 0.5, 0.481], ["Ga", 0.1667, 0.8333, 0.481], ["Ga", 0.0, 0.0, 0.481], ["Ga", 0.1667, 0.3333, 0.481], ["Ga", 0.3333, 0.6667, 0.481], ["Ga", 0.3333, 0.1667, 0.481], ["Ga", 0.5, 0.5, 0.481], ["Ga", 0.6667, 0.8333, 0.481], ["Ga", 0.5, 0.0, 0.481], ["Ga", 0.6667, 0.3333, 0.481], ["Ga", 0.8333, 0.6667, 0.481], ["Ga", 0.8333, 0.1667, 0.481], ["N", 0.1667, 0.6667, 0.4676], ["N", 0.3333, 1.0, 0.4676], ["N", 0.1667, 0.1667, 0.4676], ["N", 0.3333, 0.5, 0.4676], ["N", 0.5, 0.8333, 0.4676], ["N", 0.5, 0.3333, 0.4676], ["N", 0.6667, 0.6667, 0.4676], ["N", 0.8333, 1.0, 0.4676], ["N", 0.6667, 0.1667, 0.4676], ["N", 0.8333, 0.5, 0.4676], ["N", 0.0, 0.8333, 0.4676], ["N", 1.0, 0.3333, 0.4676], ["Ga", 0.1667, 0.6667, 0.4264], ["Ga", 0.3333, 1.0, 0.4264], ["Ga", 0.1667, 0.1667, 0.4264], ["Ga", 0.3333, 0.5, 0.4264], ["Ga", 0.5, 0.8333, 0.4264], ["Ga", 0.5, 0.3333, 0.4264], ["Ga", 0.6667, 0.6667, 0.4264], ["Ga", 0.8333, 1.0, 0.4264], ["Ga", 0.6667, 0.1667, 0.4264], ["Ga", 0.8333, 0.5, 0.4264], ["Ga", 0.0, 0.8333, 0.4264], ["Ga", 1.0, 0.3333, 0.4264], ["N", 0.0, 0.5, 0.4129], ["N", 0.1667, 0.8333, 0.4129], ["N", 0.0, 0.0, 0.4129], ["N", 0.1667, 0.3333, 0.4129], ["N", 0.3333, 0.6667, 0.4129], ["N", 0.3333, 0.1667, 0.4129], ["N", 0.5, 0.5, 0.4129], ["N", 0.6667, 0.8333, 0.4129], ["N", 0.5, 0.0, 0.4129], ["N", 0.6667, 0.3333, 0.4129], ["N", 0.8333, 0.6667, 0.4129], ["N", 0.8333, 0.1667, 0.4129], ["Ga", 0.0, 0.5, 0.3718], ["Ga", 0.1667, 0.8333, 0.3718], ["Ga", 0.0, 0.0, 0.3718], ["Ga", 0.1667, 0.3333, 0.3718], ["Ga", 0.3333, 0.6667, 0.3718], ["Ga", 0.3333, 0.1667, 0.3718], ["Ga", 0.5, 0.5, 0.3718], ["Ga", 0.6667, 0.8333, 0.3718], ["Ga", 0.5, 0.0, 0.3718], ["Ga", 0.6667, 0.3333, 0.3718], ["Ga", 0.8333, 0.6667, 0.3718], ["Ga", 0.8333, 0.1667, 0.3718], ["N", 0.1667, 0.6667, 0.3583], ["N", 0.3333, 1.0, 0.3583], ["N", 0.1667, 0.1667, 0.3583], ["N", 0.3333, 0.5, 0.3583], ["N", 0.5, 0.8333, 0.3583], ["N", 0.5, 0.3333, 0.3583], ["N", 0.6667, 0.6667, 0.3583], ["N", 0.8333, 1.0, 0.3583], ["N", 0.6667, 0.1667, 0.3583], ["N", 0.8333, 0.5, 0.3583], ["N", 0.0, 0.8333, 0.3583], ["N", 1.0, 0.3333, 0.3583], ["H", 0.3333, 1.0, 0.3368], ["H", 0.1667, 0.1667, 0.3368], ["H", 0.3333, 0.5, 0.3368], ["H", 0.5, 0.8333, 0.3368], ["H", 0.6667, 0.6667, 0.3368], ["H", 0.6667, 0.1667, 0.3368], ["H", 0.8333, 0.5, 0.3368], ["H", 0.0, 0.8333, 0.3368], ["H", 1.0, 0.3333, 0.3368], ["Ga", 0.9972, 0.4979, 0.0083], ["Ga", 0.1702, 0.841, 0.0004], ["Ga", 0.9987, 0.999, 0.9975], ["Ga", 0.1662, 0.331, 0.9984], ["Ga", 0.332, 0.6634, 0.9987], ["Ga", 0.3334, 0.1684, 0.0019], ["Ga", 0.5012, 0.497, 0.9987], ["Ga", 0.6663, 0.8315, 0.9969], ["Ga", 0.5049, 0.006, 0.9983], ["Ga", 0.6643, 0.3293, 0.9982], ["Ga", 0.8442, 0.6741, 0.9993], ["Ga", 0.8332, 0.1643, 0.0027], ["N", 0.1667, 0.6685, 0.0128], ["N", 0.3387, 0.0023, 0.0138], ["N", 0.1628, 0.166, 0.0134], ["N", 0.3334, 0.4975, 0.0122], ["N", 0.4994, 0.833, 0.0116], ["N", 0.5011, 0.3338, 0.014], ["N", 0.6684, 0.6663, 0.012], ["N", 0.8318, 0.9948, 0.0131], ["N", 0.6684, 0.1681, 0.0141], ["N", 0.8308, 0.4991, 0.0142], ["N", 0.0051, 0.8397, 0.0142], ["N", 0.0038, 0.334, 0.0145], ["Ga", 0.169, 0.6693, 0.0551], ["Ga", 0.335, 0.0008, 0.0545], ["Ga", 0.1652, 0.1659, 0.0542], ["Ga", 0.3337, 0.4991, 0.0537], ["Ga", 0.5011, 0.8342, 0.0533], ["Ga", 0.5004, 0.334, 0.0545], ["Ga", 0.6665, 0.6669, 0.0534], ["Ga", 0.8331, 0.9975, 0.0541], ["Ga", 0.6659, 0.167, 0.0546], ["Ga", 0.8301, 0.4997, 0.0552], ["Ga", 0.0003, 0.8348, 0.0545], ["Ga", 0.0011, 0.3317, 0.0557], ["N", 0.0, 0.5, 0.0681], ["N", 0.1667, 0.8333, 0.0681], ["N", 0.0, 0.0, 0.0681], ["N", 0.1667, 0.3333, 0.0681], ["N", 0.3333, 0.6667, 0.0681], ["N", 0.3333, 0.1667, 0.0681], ["N", 0.5, 0.5, 0.0681], ["N", 0.6667, 0.8333, 0.0681], ["N", 0.5, 0.0, 0.0681], ["N", 0.6667, 0.3333, 0.0681], ["N", 0.8333, 0.6667, 0.0681], ["N", 0.8333, 0.1667, 0.0681], ["Ga", 0.0, 0.5, 0.1093], ["Ga", 0.1667, 0.8333, 0.1093], ["Ga", 0.0, 0.0, 0.1093], ["Ga", 0.1667, 0.3333, 0.1093], ["Ga", 0.3333, 0.6667, 0.1093], ["Ga", 0.3333, 0.1667, 0.1093], ["Ga", 0.5, 0.5, 0.1093], ["Ga", 0.6667, 0.8333, 0.1093], ["Ga", 0.5, 0.0, 0.1093], ["Ga", 0.6667, 0.3333, 0.1093], ["Ga", 0.8333, 0.6667, 0.1093], ["Ga", 0.8333, 0.1667, 0.1093], ["N", 0.1667, 0.6667, 0.1228], ["N", 0.3333, 1.0, 0.1228], ["N", 0.1667, 0.1667, 0.1228], ["N", 0.3333, 0.5, 0.1228], ["N", 0.5, 0.8333, 0.1228], ["N", 0.5, 0.3333, 0.1228], ["N", 0.6667, 0.6667, 0.1228], ["N", 0.8333, 1.0, 0.1228], ["N", 0.6667, 0.1667, 0.1228], ["N", 0.8333, 0.5, 0.1228], ["N", 0.0, 0.8333, 0.1228], ["N", 1.0, 0.3333, 0.1228], ["Ga", 0.1667, 0.6667, 0.1639], ["Ga", 0.3333, 1.0, 0.1639], ["Ga", 0.1667, 0.1667, 0.1639], ["Ga", 0.3333, 0.5, 0.1639], ["Ga", 0.5, 0.8333, 0.1639], ["Ga", 0.5, 0.3333, 0.1639], ["Ga", 0.6667, 0.6667, 0.1639], ["Ga", 0.8333, 1.0, 0.1639], ["Ga", 0.6667, 0.1667, 0.1639], ["Ga", 0.8333, 0.5, 0.1639], ["Ga", 0.0, 0.8333, 0.1639], ["Ga", 1.0, 0.3333, 0.1639], ["N", 0.0, 0.5, 0.1774], ["N", 0.1667, 0.8333, 0.1774], ["N", 0.0, 0.0, 0.1774], ["N", 0.1667, 0.3333, 0.1774], ["N", 0.3333, 0.6667, 0.1774], ["N", 0.3333, 0.1667, 0.1774], ["N", 0.5, 0.5, 0.1774], ["N", 0.6667, 0.8333, 0.1774], ["N", 0.5, 0.0, 0.1774], ["N", 0.6667, 0.3333, 0.1774], ["N", 0.8333, 0.6667, 0.1774], ["N", 0.8333, 0.1667, 0.1774], ["Ga", 0.0, 0.5, 0.2186], ["Ga", 0.1667, 0.8333, 0.2186], ["Ga", 0.0, 0.0, 0.2186], ["Ga", 0.1667, 0.3333, 0.2186], ["Ga", 0.3333, 0.6667, 0.2186], ["Ga", 0.3333, 0.1667, 0.2186], ["Ga", 0.5, 0.5, 0.2186], ["Ga", 0.6667, 0.8333, 0.2186], ["Ga", 0.5, 0.0, 0.2186], ["Ga", 0.6667, 0.3333, 0.2186], ["Ga", 0.8333, 0.6667, 0.2186], ["Ga", 0.8333, 0.1667, 0.2186], ["N", 0.1667, 0.6667, 0.232], ["N", 0.3333, 1.0, 0.232], ["N", 0.1667, 0.1667, 0.232], ["N", 0.3333, 0.5, 0.232], ["N", 0.5, 0.8333, 0.232], ["N", 0.5, 0.3333, 0.232], ["N", 0.6667, 0.6667, 0.232], ["N", 0.8333, 1.0, 0.232], ["N", 0.6667, 0.1667, 0.232], ["N", 0.8333, 0.5, 0.232], ["N", 0.0, 0.8333, 0.232], ["N", 1.0, 0.3333, 0.232], ["H", 0.3333, 1.0, 0.2535], ["H", 0.1667, 0.1667, 0.2535], ["H", 0.3333, 0.5, 0.2535], ["H", 0.5, 0.8333, 0.2535], ["H", 0.6667, 0.6667, 0.2535], ["H", 0.6667, 0.1667, 0.2535], ["H", 0.8333, 0.5, 0.2535], ["H", 0.0, 0.8333, 0.2535], ["H", 1.0, 0.3333, 0.2535], ["N", 0.8253, 0.5465, 0.7512], ["Ga", 0.4808, 0.3078, 0.8214], ["Dy", 0.7825, 0.031, 0.872], ["Dy", 0.8439, 0.1666, 0.7235], ["O", 0.6604, 0.8256, 0.9575], ["O", 0.1668, 0.8392, 0.631], ["O", 0.8528, 0.8967, 0.8142], ["O", 0.5334, 0.0274, 0.9598], ["Ga", 0.4585, 0.3152, 0.6493], ["Dy", 0.0588, 0.6633, 0.9362], ["O", 0.6442, 0.3601, 0.657], ["O", 0.2877, 0.9626, 0.8023], ["O", 0.1096, 0.1459, 0.79], ["O", 0.3953, 0.2402, 0.7429], ["Ga", 0.002, 0.2143, 0.6451], ["Dy", 0.9066, 0.7822, 0.8515], ["N", 0.6592, 0.3328, 0.9588], ["O", 0.502, 0.6848, 0.8482], ["Ga", 0.0036, 0.3563, 0.8981], ["O", 0.0315, 0.9492, 0.6916], ["Dy", 0.4645, 0.2643, 0.93], ["N", 0.9737, 0.2051, 0.8393], ["Dy", 0.1741, 0.7094, 0.8053], ["O", 0.6511, 0.0881, 0.8406], ["O", 0.627, 0.2672, 0.8992], ["O", 0.7555, 0.6858, 0.6839], ["Ga", 0.9755, 0.5195, 0.759], ["O", 0.9935, 0.3824, 0.738], ["O", 0.0024, 0.7375, 0.8961], ["O", 0.0112, 0.0485, 0.6335], ["O", 0.6851, 0.2175, 0.7042], ["O", 0.565, 0.4958, 0.721], ["O", 0.0933, 0.0095, 0.8483], ["Dy", 0.6952, 0.182, 0.6576], ["O", 0.262, 0.7633, 0.9121], ["Ga", 0.096, 0.398, 0.8473], ["O", 0.4113, 0.004, 0.7516], ["Dy", 0.8848, 0.7406, 0.7779], ["Dy", 0.4573, 0.1264, 0.7132], ["O", 0.9913, 0.7214, 0.8147], ["Dy", 0.5086, 0.0846, 0.8714], ["O", 0.5286, 0.0081, 0.6342], ["Dy", 0.2416, 0.0778, 0.7706], ["O", 0.744, 0.799, 0.6279], ["Ga", 0.9822, 0.9932, 0.7287], ["O", 0.1758, 0.8556, 0.9617], ["Dy", 0.5866, 0.7108, 0.7132], ["N", 0.2869, 0.87, 0.8577], ["Dy", 0.8149, 0.2873, 0.816], ["N", 0.3424, 0.5419, 0.6862], ["N", 0.0538, 0.9053, 0.7513], ["O", 0.3146, 0.6478, 0.9602], ["Dy", 0.5269, 0.053, 0.7931], ["O", 0.228, 0.5649, 0.8288], ["O", 0.7565, 0.1273, 0.7792], ["Dy", 0.7193, 0.1877, 0.9341], ["Dy", 0.1142, 0.33, 0.7717], ["Dy", 0.1142, 0.8076, 0.7159], ["N", 0.0147, 0.6016, 0.6912], ["Dy", 0.3264, 0.6793, 0.8714], ["O", 0.3524, 0.1616, 0.6272], ["Dy", 0.8157, 0.8109, 0.9314], ["O", 0.1513, 0.3236, 0.9588], ["O", 0.2891, 0.4745, 0.7482], ["N", 0.1882, 0.4382, 0.8848], ["O", 0.7337, 0.5706, 0.8555], ["N", 0.8686, 0.6731, 0.9603], ["Dy", 0.473, 0.8362, 0.9356], ["Dy", 0.8025, 0.474, 0.8863], ["Dy", 0.0824, 0.6253, 0.6472], ["N", 0.9183, 0.1661, 0.9081], ["O", 0.8886, 0.15, 0.6773], ["Dy", 0.3281, 0.4858, 0.9326], ["O", 0.4117, 0.7628, 0.7192], ["Ga", 0.9903, 0.1611, 0.9445], ["O", 0.3592, 0.2261, 0.6818], ["O", 0.0781, 0.1935, 0.7315], ["N", 0.411, 0.4002, 0.8007], ["Dy", 0.8353, 0.9164, 0.6684], ["O", 0.4618, 0.6716, 0.9069], ["N", 0.2509, 0.0541, 0.908], ["O", 0.3211, 0.6699, 0.6321], ["O", 0.7826, 0.8362, 0.8837], ["O", 0.3185, 0.1625, 0.9638], ["N", 0.48, 0.4815, 0.6321], ["Ga", 0.3266, 0.5027, 0.6482], ["Ga", 0.701, 0.5144, 0.9508], ["Dy", 0.4216, 0.8252, 0.6691], ["N", 0.7867, 0.9329, 0.7323], ["Dy", 0.7151, 0.9078, 0.7783], ["O", 0.6047, 0.9993, 0.9014], ["Dy", 0.1945, 0.5583, 0.7173], ["O", 0.9282, 0.4059, 0.8606], ["N", 0.6164, 0.2892, 0.8005], ["Dy", 0.4498, 0.6142, 0.8056], ["Ga", 0.0067, 0.0759, 0.8213], ["O", 0.9314, 0.4433, 0.9211], ["N", 0.1502, 0.3768, 0.6315], ["Ga", 0.2018, 0.8741, 0.8922], ["O", 0.4017, 0.379, 0.9018], ["Dy", 0.7766, 0.5041, 0.7057], ["Dy", 0.577, 0.5967, 0.8798], ["Ga", 0.3714, 0.813, 0.7535], ["Dy", 0.7155, 0.5947, 0.6433], ["N", 0.3087, 0.935, 0.6889], ["Dy", 0.5761, 0.4353, 0.7671], ["N", 0.4795, 0.8229, 0.7853], ["O", 0.8442, 0.2006, 0.6262], ["Ga", 0.1735, 0.0114, 0.9453], ["O", 0.7022, 0.5706, 0.9139], ["N", 0.8985, 0.5782, 0.621], ["O", 0.005, 0.4503, 0.7932], ["N", 0.0004, 0.0002, 0.9562], ["N", 0.3861, 0.1885, 0.8514], ["O", 0.8552, 0.176, 0.9651], ["Dy", 0.3311, 0.3577, 0.7144], ["O", 0.6248, 0.8691, 0.6788], ["Dy", 0.2276, 0.2108, 0.8777], ["Dy", 0.2037, 0.0144, 0.6594], ["Ga", 0.2574, 0.0037, 0.8382], ["O", 0.6513, 0.6723, 0.7777], ["O", 0.5029, 0.4806, 0.959], ["N", 0.166, 0.6915, 0.755]]}, "definitions": "The barrier for holes is the channel's valence edge less the insulator's, and that for electrons is the insulator's conduction edge less the channel's. By our own rule, the glass's valence edge passes over one filled level for every 20 anions, which in oxides usually puts it 0.2 to 0.7 eV under the highest, and with nitrogen can put it further. Its conduction edge passes over up to as many empty levels that are spread over fewer than ten atoms.", "run_times": ["r²SCAN and HSE06 on the channel's crystal in our DFT code (4 atoms): 11 s on 16 vCPUs (Intel Xeon).", "melt, quench and vibrations of the glass with PET-MAD, 6 runs (106 atoms): 939 to 1,050 s each on 4 vCPUs (Intel Xeon).", "r²SCAN relaxation of the glass in our DFT code, 6 runs (106 atoms): 121 to 593 s each on 16 vCPUs (AMD EPYC, Intel Xeon).", "levels of the glass in our DFT code, once with HSE06 and twice with dielectric-dependent PBE0, 6 runs (106 atoms): 275 to 539 s each on 16 vCPUs (AMD EPYC).", "melt and quench of the insulator on the channel with PET-MAD, 10 runs (291 atoms): 633 to 2,112 s each on 16 vCPUs (AMD EPYC, Intel Xeon).", "r²SCAN relaxation of the stack in our DFT code, 10 runs (381 atoms): 438 to 1,362 s each on 16 vCPUs (AMD EPYC, Intel Xeon)."]}